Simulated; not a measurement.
{"formula": "Na5I4Br", "space_group": "I4/mmm", "property": "band gap", "method": {"name": "HSE06, without phonons or spin–orbit coupling, but for the values that name the coupling", "program": "dft"}, "notes": ["The change that spin–orbit coupling makes to the gap is from HSE06 made self-consistent with it."], "structure": {"cell": {"a": 4.467, "c": 31.474}, "sites": [["Na", "2a", 0, 0, 0], ["Na", "4e", 0, 0, 0.2001], ["Na", "4e", 0, 0, 0.4057], ["I", "4e", 0, 0, 0.0981], ["I", "4e", 0, 0, 0.3017], ["Br", "2b", 0, 0, 0.5]], "relaxed_in": "r²SCAN+rVV10", "starting_structure": "a calculated one from the Alexandria database"}, "values": {"band_gap_eV": 4.77, "gap_type": "direct", "valence_top_at": "Γ", "conduction_bottom_at": "Γ", "least_direct_gap_eV": 4.77, "band_gap_with_spin_orbit_eV": 4.41, "least_direct_gap_with_spin_orbit_eV": 4.41}, "ground_state": {"method": "r²SCAN+rVV10", "program": "dft", "energy_above_hull_meV_per_atom": 11, "band_gap_eV": 4.42, "band_gap_with_spin_orbit_eV": 4.09, "magnetic_order": "none"}, "notes_on_the_results": {"on_the_method": {"known_error": "In our tests on ten ionic halides to which it gave 4 to 6 eV, HSE06 was 1.1 to 2.6 eV narrower than the measured band gap."}}, "run_times": {"this_property": ["HSE06 single point with band energies (10 atoms, 25 k-points, bands at 2 k-points): 13 s on 16 vCPUs (AMD EPYC).", "HSE06 single point (10 atoms, 25 k-points): 9 s on 16 vCPUs (AMD EPYC).", "HSE06+SOC single point (10 atoms, 25 k-points): 40 s on 16 vCPUs (AMD EPYC).", "Together these used 17 vCPU-minutes."]}}